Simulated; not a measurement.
{"formula": "CrAu5", "space_group": "C2/m", "property": "orbital make-up of the electronic states", "method": {"name": "r²SCAN, with Löwdin's projections of the states", "program": "our DFT code", "known_error": "In our tests on 61 crystals, our DFT code and VASP agreed within 0.05 eV on a centre and 1 point on a share nine times in ten, but another choice of orbitals often changes a share by 10 to 60% of itself, and typically moves a centre by 0.1 eV, or by 0.3 for an early metal's d and 0.7 for a metal's p."}, "notes": ["Our DFT code projects the states on free atoms' orbitals, made orthogonal by Löwdin's method, and our own script averages over energy, so counts and shares are approximate.", "A shell's centre is the mean energy of the middle 80% of its filled states, over all its element's atoms, and its marks are the means around their 10% and 90% points. Its count includes its share of the bonds, so a formally empty shell has one too.", "Energies are from the Fermi level, and states are counted down to −12 eV, or −17 for Cr 3d. A shell may have gaps between its marks, so its centre is a mean and needn't be a level. Weight in a distant band can pull a mark far out, and the centre too.", "Densities of states are of both spins, and are converged to about 5%, except beside narrow peaks and in dips. Those at the Fermi level are averaged over about 0.1 eV, so beside a steep edge they take in its tail.", "These states are calculated without spin–orbit coupling, which would split Au 5d.", "The remaining notes are on the crystal's structure and ground state.", "r²SCAN puts the magnetic metals Cr, Fe and Co too low in energy beside many of their compounds, so one that has been made can seem unstable, most of all where that element is among its competing phases.", "r²SCAN can give a metal moments that are too large, or that the real one lacks, and can choose the wrong order."], "caution": "Some of these results are doubtful; see the notes after them.", "structure": {"cell": {"a": 5.001, "b": 8.73, "c": 4.989, "beta": 108.56}, "sites": [["Cr", "2a", 0, 0, 0], ["Au", "2d", 0, 0.5, 0.5], ["Au", "4g", 0, 0.333, 0], ["Au", "4h", 0, 0.1632, 0.5]], "relaxed_in": "r²SCAN", "starting_structure": "a calculated one from the Alexandria database"}, "values": {"filled_shells": {"Cr 3d": {"electrons_per_atom": 5.0, "centre_eV": -1.58, "lower_mark_eV": -4.8, "upper_mark_eV": -0.6}, "Au 5d": {"electrons_per_atom": 9.7, "centre_eV": -4.52, "lower_mark_eV": -6.4, "upper_mark_eV": -2.5}}, "states_at_the_fermi_level_per_eV_per_atom": 0.29, "mean_states_per_eV_per_atom_in_ranges_from_the_fermi_level": {"−1.5 to 0 eV": 0.65, "−0.3 to 0 eV": 0.29, "0 to 0.3 eV": 0.32, "0 to 1.5 eV": 0.32}, "shares_at_the_fermi_level_percent": {"Cr 3d": 24, "Au 5d": 21, "the rest": 55}, "states_at_the_fermi_level_per_eV_per_atom_of_its_element": {"Cr 3d": 0.42, "Au 5d": 0.071}}, "ground_state": {"method": "r²SCAN", "program": "our DFT code", "energy_above_hull_meV_per_atom": 19, "magnetic_order": "antiferromagnetic"}, "notes_on_the_results": {"notes": ["Within 1.5 eV of the Fermi level the density of states, per eV and atom and averaged over about 0.1 eV, is highest (1.01) at −0.90 eV. It stays above half of that from −1.78 to −0.58 eV, which reaches beyond those 1.5 eV. Within 1.5 eV of the Fermi level it is lowest (0.29) at the Fermi level.", "The rest of the states lies in shells that aren't named, such as most elements' outer s, or in no orbital, as between the atoms. At the Fermi level it is so large that the named shells are a poor description. Most metals' empty p shells aren't projected on, so their neighbours' counts and shares take in part of that weight.", "The remaining notes are on the crystal's structure and ground state.", "In its magnetic order, a distortion strains the crystal by up to 1.1%, which is averaged out in the structure that is given."]}, "run_times": {"this_property": ["Our DFT code, r²SCAN single point with density of states (12 atoms, 280 k-points, 1,512-point k-mesh for the density of states, spin-polarised): 4.0 min on 16 vCPUs (AMD EPYC)."]}}